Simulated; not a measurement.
{"formula": "TiRh3", "space_group": "Pm-3m", "property": "relaxed structure and ground state", "method": {"name": "r²SCAN0", "program": "dft", "in_general": "The crystal is relaxed with density functional theory in a plane-wave PAW code, using r²SCAN0, a hybrid of r²SCAN with a quarter of exact exchange, with spin. DFT starts from a learned potential's guess (PET-MAD or PET-OMat) where that lies near the starting structure, and from the starting structure too where the guess goes far. A few collinear magnetic orders are tried wherever a moment survives, and the relaxation keeps the starting symmetry unless such an order lowers it. All this is at 0 K, for perfectly ordered crystals, without zero-point energy, spin–orbit coupling, a Hubbard U or long-range dispersion forces. Here r²SCAN relaxes each crystal first and searches its magnetic orders. r²SCAN0 then relaxes it again on a coarser k-mesh, and its energy is corrected to the usual mesh by the change that r²SCAN shows between the two. In HSE06, where we tested it, that leaves an error of about 2 meV per atom in an insulator, and up to 20 in a metal. Where both functionals give a crystal no moments and a gap of over 0.15 eV, and r²SCAN shows that the coarser mesh displaces its structure, that is corrected in the same way."}, "notes": ["r²SCAN0 began from r²SCAN's result, and ran on a coarser k-mesh. Its energy is corrected to the usual mesh by the change that r²SCAN shows between the two, which in a metal leaves it uncertain by 5 to 20 meV per atom."], "structure": {"cell": {"a": 3.788}, "sites": [["Ti", "1a", 0, 0, 0], ["Rh", "3c", 0, 0.5, 0.5]], "relaxed_in": "r²SCAN0", "starting_structure": "a measured one from the Crystallography Open Database", "before_relaxation": {"space_group": "Pm-3m", "cell": {"a": 3.822}, "sites": [["Ti", "1a", 0, 0, 0], ["Rh", "3c", 0, 0.5, 0.5]]}}, "values": {"volume_Å3_per_atom": 13.59, "density_g_per_cm3": 10.89, "band_gap_eV": 0.0, "magnetic_order": "none"}, "measured": ["Measured at an unlisted temperature: a = 3.822 Å (Transactions of the American Institute of Mining, Metallurgical and Petroleum Engineers 215, 976, 1959; COD 1537861). The relaxed volume is 2.6% smaller."], "notes_on_the_results": {"notes": ["Relaxed TiRh₃: space group Pm-3m, 4 atoms in the primitive cell, 13.59 Å³ per atom, 10.89 g/cm³", "Neighbours: Ti has 12 Rh at 2.68 Å [cuboctahedron]. Rh has 4 Ti at 2.68 Å and 8 Rh at 2.68 Å [cuboctahedron]. The shortest Ti–Ti distance is 3.79 Å.", "Formation energy: −0.851 eV per atom, from ω-Ti (space group P6/mmm; r²SCAN0 puts this form 25 meV per atom lower than hcp Ti) and fcc Rh (space group Fm-3m).", "Magnetism: no moments. No lower state with moments came from a search in r²SCAN, or from a start with high spins in r²SCAN0.", "r²SCAN had relaxed the crystal to 13.94 Å³ per atom.", "Band gap (r²SCAN0): none, so it is a metal."]}, "run_times": {"this_calculation": ["r²SCAN single point, 19 runs: from 4 s (4 atoms, 256 k-points, spin-polarised) to 23 s (8 atoms, 432 k-points, spin-polarised, light settings) on 4 vCPUs, summing to 2.6 min.", "r²SCAN relaxation, 2 runs (4 atoms): 5 s (686 k-points, 5 steps) and 12 s (3,456 k-points, 4 steps) on 4 vCPUs (AMD EPYC).", "r²SCAN0 single point, 3 runs (4 atoms, 500 k-points): from 21 s to 1.8 min (spin-polarised) on 16 vCPUs (AMD EPYC), summing to 3.3 min.", "r²SCAN0 relaxation (4 atoms, 500 k-points, 5 steps): 1.9 min on 16 vCPUs (AMD EPYC).", "Together these used 95 vCPU-minutes."]}}